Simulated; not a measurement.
{"material": "amorphous SiO₂/largely crystalline HfO₂ with an oxide layer of 75% Sn and 25% Lu", "family": "dipole layers between amorphous silica and largely crystalline hafnia", "design": {"dopant": "Lu", "codopant": "Sn", "share": 75}, "added_cations_1e14_per_cm2": {"Lu": 1.81, "Sn": 5.44}, "method": "Learned potentials made this structure. NEP89 quenched the two films, and PET-MAD relaxed them, and then, with every mass set to 25 u, melted the middle of the stack at 5000 K, held it at 3200 K for 4.5 ps, cooled it to 1400 K in 9 ps and then to 100 K, and relaxed it. r²SCAN at 500 eV (PAW, Γ point, dipole correction) then relaxed it for up to 12 steps, towards 0.12 eV/Å. Atoms tagged 0 stayed where the potentials put them, and those tagged 2 moved as one body. The undoped stacks' and crystalline oxides' values were calculated beforehand in the DFT code, with the same PAW files. A threshold shift is the vacuum step of a blank, which is the same stack with a layer of HfO₂, less this stack's.", "check_against_measurements": "This method missed its check: for six elements, differences between mean shifts were 0.32 V off, where 0.25 was allowed and predicting no change gives 0.44. That supports a large change's direction, and not its size. The other quantities are unchecked. No measured shift was compared for Lu. No measured shift was compared for Sn.", "limits": "There is no silicon channel, gate metal or fixed charge, and the layer was put at the interface by hand. The potentials have no explicit long-range electrostatics. PET-MAD's energies favour large dipoles more than r²SCAN's do, so it probably exaggerates differences between layers. The slab's free faces can set its gap. The melt's height is fixed by an assumed volume for each oxide, which the added thickness mostly repeats.", "note": "This is one small glass. Its step scatters from glass to glass by 0.6 to 1.2 V, depending on the layer, so only the mean of many is a prediction. A state's shares are as the DFT code divides it among the atoms, and another division would give other shares.", "zero_of_the_shifts": "The blank only adds HfO₂ to HfO₂, which should shift nothing, yet its vacuum step lies 0.26 ± 0.05 V from that of the stack with no layer, for an unknown cause. So the zero of these shifts is unsure by about that much, and those from the blank were mostly more negative than the measured ones. This layer's mean shift is negative from the blank and positive from the stack with no layer, so the calculation doesn't show which way it moves a threshold.", "threshold_shift_of_all_cells_V": {"mean": -0.09, "standard_error": 0.071, "cells": 122, "mean_from_the_stack_with_no_layer": 0.162}, "r2SCAN": {"vacuum_step_hafnia_less_silica_eV": -2.062, "slab_gap_eV": 2.828, "highest_filled_state_shares": {"O": 0.95, "Si": 0.0, "Hf": 0.05, "Sn": 0.0, "Lu": 0.0}, "lowest_empty_state_shares": {"O": 0.57, "Si": 0.03, "Hf": 0.03, "Sn": 0.36, "Lu": 0.01}, "threshold_shift_V": 0.138, "largest_force_left_eV_per_angstrom": 0.312, "dopants": {"Lu": {"effective_coordination_number": 5.07, "oxygen_bond_angstrom": 2.191, "share_of_its_oxygens_on_Si": 0.2, "share_of_its_oxygens_on_Hf": 0.8}, "Sn": {"effective_coordination_number": 4.97, "oxygen_bond_angstrom": 2.023, "share_of_its_oxygens_on_Si": 0.43, "share_of_its_oxygens_on_Hf": 0.67}}, "Si_O_Si_bridges": 40, "oxygens_on_one_Si": 18, "O_O_bonds": 0}, "structure_from_the_learned_potentials": {"cell_angstrom": [10.5, 10.5, 29.0], "elements": "O O O O O Si O Si O O O O Si O Si O Si O Si O O O O Si O Si Si Si O Si O O O Si O Si Si O Si Si O O Si O O Si O Si O O O O O O O Si Si O O O O Si O O O O O O Si O O Si O O O O Hf O Hf Hf Hf Hf O O O O O O O Hf O O O O O O Hf O Hf Hf O O O O O O Hf O O O O Hf O Hf O O O Hf O Hf O O O O Hf O O O O O Hf Hf Hf O O Hf Hf O O Hf O Hf Hf Hf O O Sn Lu O O O Sn O Sn Lu O Sn Sn O Sn O O O O O O O", "tags": "11101000101010011001111111101001000111111101001000110011101000000100001011211122222121222121112122121111212211212121222222112212221211111211211211111111111111111111111", "positions_angstrom": [[3.988, 1.526, 12.867], [2.323, 7.64, 9.717], [6.224, 5.822, 11.478], [7.817, 4.798, 7.914], [8.781, 2.492, 11.094], [1.522, 1.25, 6.164], [5.402, 3.393, 7.657], [4.64, 0.647, 6.295], [9.404, 6.396, 13.894], [2.52, 8.545, 5.343], [4.17, 4.735, 9.665], [1.077, 5.396, 6.644], [4.261, 0.699, 9.346], [9.558, 6.74, 7.875], [8.636, 4.002, 6.758], [9.654, 0.884, 9.264], [1.947, 7.557, 11.3], [3.071, 0.876, 6.049], [10.462, 2.067, 8.517], [6.02, 8.446, 10.947], [0.57, 6.724, 11.688], [7.687, 6.925, 9.592], [10.272, 4.293, 12.251], [8.072, 7.392, 13.788], [9.763, 0.217, 12.05], [5.851, 5.354, 14.589], [6.38, 9.995, 11.299], [1.106, 8.886, 6.061], [4.506, 7.646, 18.779], [4.436, 5.568, 5.662], [0.708, 10.421, 5.601], [0.445, 3.054, 9.762], [4.964, 9.688, 5.661], [10.241, 6.297, 6.456], [1.336, 2.779, 5.558], [4.134, 3.943, 16.667], [3.128, 2.112, 11.597], [7.704, 0.018, 10.568], [0.075, 5.762, 12.877], [9.035, 0.887, 10.782], [8.16, 8.745, 14.758], [9.289, 4.993, 10.034], [2.011, 4.146, 6.19], [9.594, 3.966, 16.04], [1.316, 8.785, 7.687], [4.153, 4.334, 8.142], [1.72, 9.032, 11.807], [5.995, 3.208, 6.133], [0.04, 7.7, 5.678], [4.352, 5.691, 7.283], [8.047, 7.622, 12.192], [6.685, 6.715, 14.296], [7.597, 3.036, 6.027], [9.241, 5.176, 5.789], [3.006, 10.19, 9.247], [9.845, 3.687, 10.793], [6.991, 7.161, 11.021], [9.753, 3.099, 7.499], [6.459, 10.298, 12.886], [5.626, 4.54, 5.268], [3.855, 8.33, 7.582], [4.02, 8.399, 5.952], [4.667, 7.1, 5.216], [5.421, 1.825, 5.529], [1.115, 1.322, 7.708], [3.68, 2.065, 10.046], [2.792, 3.655, 7.543], [5.012, 0.698, 7.879], [2.661, 8.774, 8.605], [3.067, 4.83, 5.148], [1.237, 5.485, 14.004], [8.626, 5.834, 8.844], [3.16, 6.758, 11.998], [9.376, 2.983, 19.705], [2.29, 1.925, 23.85], [1.54, 2.45, 14.188], [5.901, 6.26, 18.082], [5.572, 2.976, 19.818], [7.54, 8.323, 23.423], [2.288, 5.736, 22.328], [0.539, 8.324, 23.426], [0.54, 3.072, 23.426], [7.54, 6.85, 22.035], [0.136, 10.363, 14.725], [0.539, 9.574, 21.841], [10.383, 7.822, 16.124], [0.54, 1.601, 22.036], [5.79, 7.178, 23.85], [0.54, 4.324, 21.843], [3.695, 3.845, 19.827], [9.287, 9.617, 23.797], [7.508, 2.201, 18.18], [3.648, 2.66, 17.93], [9.202, 5.395, 20.227], [9.288, 1.925, 23.849], [9.613, 0.195, 20.165], [4.04, 8.323, 23.427], [7.538, 1.6, 22.035], [2.689, 4.005, 14.107], [5.789, 5.736, 22.328], [8.584, 10.358, 17.288], [2.305, 0.184, 20.13], [2.381, 5.431, 20.211], [1.708, 1.382, 11.661], [2.289, 7.176, 23.852], [5.612, 0.24, 20.054], [5.788, 0.487, 22.325], [9.289, 7.176, 23.851], [0.286, 1.962, 17.644], [5.541, 0.368, 15.558], [4.037, 4.322, 21.844], [8.83, 8.426, 17.24], [7.539, 9.574, 21.84], [2.121, 1.222, 18.29], [4.037, 9.573, 21.842], [3.977, 0.127, 18.13], [2.287, 9.618, 23.8], [2.288, 0.488, 22.326], [0.54, 6.851, 22.036], [9.289, 0.488, 22.324], [5.789, 1.927, 23.85], [5.788, 4.368, 23.802], [8.275, 1.699, 15.218], [7.057, 7.634, 17.376], [7.539, 3.072, 23.426], [4.039, 1.6, 22.037], [2.623, 9.805, 14.293], [4.039, 6.849, 22.039], [7.537, 4.323, 21.842], [2.286, 4.367, 23.803], [7.569, 4.083, 19.744], [9.29, 5.737, 22.327], [5.49, 1.563, 18.39], [4.578, 5.088, 13.598], [6.914, 4.157, 14.591], [1.48, 9.275, 15.996], [4.029, 9.426, 19.729], [9.289, 4.366, 23.799], [2.224, 8.129, 19.793], [3.787, 0.933, 14.767], [5.79, 9.618, 23.799], [0.495, 9.161, 19.79], [0.388, 4.358, 19.746], [4.039, 3.072, 23.427], [3.052, 3.743, 11.992], [5.16, 5.424, 16.111], [1.056, 10.481, 12.89], [0.008, 1.918, 15.497], [5.687, 3.156, 16.985], [2.277, 0.814, 16.261], [6.071, 5.588, 20.027], [4.339, 5.305, 11.506], [0.974, 9.907, 17.94], [7.277, 0.072, 14.647], [0.499, 5.701, 16.073], [4.02, 5.049, 18.169], [7.63, 3.461, 16.291], [2.622, 6.683, 18.46], [9.639, 8.042, 18.979], [9.19, 1.254, 18.607], [4.043, 2.943, 15.261], [2.601, 4.604, 16.119], [5.204, 0.256, 10.548], [2.395, 7.593, 16.699], [0.895, 5.545, 18.173], [1.932, 2.879, 19.715], [7.483, 4.882, 17.876]]}, "structure_after_r2SCAN": {"cell_angstrom": [10.5, 10.5, 29.0], "elements": "O O O O O Si O Si O O O O Si O Si O Si O Si O O O O Si O Si Si Si O Si O O O Si O Si Si O Si Si O O Si O O Si O Si O O O O O O O Si Si O O O O Si O O O O O O Si O O Si O O O O Hf O Hf Hf Hf Hf O O O O O O O Hf O O O O O O Hf O Hf Hf O O O O O O Hf O O O O Hf O Hf O O O Hf O Hf O O O O Hf O O O O O Hf Hf Hf O O Hf Hf O O Hf O Hf Hf Hf O O Sn Lu O O O Sn O Sn Lu O Sn Sn O Sn O O O O O O O", "tags": "11101000101010011001111111101001000111111101001000110011101000000100001011211122222121222121112122121111212211212121222222112212221211111211211211111111111111111111111", "positions_angstrom": [[4.171, 1.77, 12.745], [2.381, 7.662, 9.736], [6.326, 5.782, 11.398], [7.817, 4.798, 7.914], [8.662, 2.543, 10.989], [1.522, 1.25, 6.164], [5.402, 3.393, 7.657], [4.64, 0.647, 6.295], [9.733, 6.189, 13.764], [2.52, 8.545, 5.343], [4.179, 4.809, 9.642], [1.077, 5.396, 6.644], [4.347, 0.636, 9.341], [9.558, 6.74, 7.875], [8.636, 4.002, 6.758], [9.628, 0.89, 9.297], [2.036, 7.484, 11.306], [3.071, 0.876, 6.049], [10.462, 2.067, 8.517], [6.154, 8.409, 11.212], [0.88, 6.354, 11.556], [7.657, 6.965, 9.5], [10.343, 4.067, 12.218], [8.415, 7.167, 13.598], [9.985, 0.535, 12.117], [6.206, 5.141, 14.327], [6.387, 9.98, 11.485], [1.106, 8.886, 6.061], [5.02, 7.306, 18.468], [4.436, 5.568, 5.662], [0.708, 10.421, 5.601], [0.437, 3.04, 9.759], [4.964, 9.688, 5.661], [10.241, 6.297, 6.456], [1.336, 2.779, 5.558], [4.601, 3.623, 16.43], [3.306, 2.17, 11.39], [7.794, -0.01, 10.939], [0.38, 5.467, 12.787], [9.081, 0.956, 10.846], [8.534, 8.542, 14.531], [9.274, 5.033, 10.072], [2.011, 4.146, 6.19], [10.036, 3.754, 15.797], [1.316, 8.785, 7.687], [4.153, 4.334, 8.142], [1.425, 8.798, 11.93], [5.995, 3.208, 6.133], [0.04, 7.7, 5.678], [4.352, 5.691, 7.283], [8.351, 7.431, 12.019], [6.994, 6.541, 14.088], [7.597, 3.036, 6.027], [9.241, 5.176, 5.789], [3.053, 10.179, 9.262], [9.804, 3.672, 10.746], [7.109, 7.125, 10.996], [9.753, 3.099, 7.499], [6.287, 10.323, 13.139], [5.626, 4.54, 5.268], [3.855, 8.33, 7.582], [4.02, 8.399, 5.952], [4.667, 7.1, 5.216], [5.421, 1.825, 5.529], [1.115, 1.322, 7.708], [3.953, 2.118, 9.9], [2.792, 3.655, 7.543], [5.012, 0.698, 7.879], [2.661, 8.774, 8.605], [3.067, 4.83, 5.148], [1.595, 5.102, 13.821], [8.626, 5.834, 8.844], [3.392, 6.916, 12.001], [9.864, 2.615, 19.406], [2.82, 1.538, 23.532], [1.783, 2.078, 13.873], [6.403, 5.933, 17.79], [6.115, 2.594, 19.478], [8.069, 7.936, 23.105], [2.818, 5.35, 22.01], [1.069, 7.937, 23.108], [1.069, 2.686, 23.108], [8.069, 6.463, 21.717], [0.587, 10.144, 14.618], [1.068, 9.188, 21.523], [10.861, 7.582, 15.825], [1.07, 1.214, 21.718], [6.32, 6.791, 23.532], [1.07, 3.938, 21.525], [4.247, 3.456, 19.535], [9.817, 9.23, 23.479], [8.013, 1.9, 17.834], [4.183, 2.292, 17.652], [9.736, 5.022, 19.925], [9.818, 1.538, 23.531], [10.123, -0.151, 19.825], [4.57, 7.936, 23.109], [8.068, 1.213, 21.717], [3.093, 3.551, 13.916], [6.318, 5.35, 22.01], [8.981, 10.082, 16.896], [2.806, -0.183, 19.832], [2.915, 5.057, 19.914], [2.064, 1.167, 11.329], [2.818, 6.789, 23.534], [6.145, -0.134, 19.696], [6.318, 0.1, 22.007], [9.819, 6.789, 23.533], [0.791, 1.627, 17.347], [6.066, 0.225, 15.786], [4.567, 3.936, 21.526], [9.314, 8.137, 16.939], [8.068, 9.187, 21.522], [2.641, 0.874, 17.992], [4.567, 9.186, 21.524], [4.442, -0.25, 17.861], [2.816, 9.231, 23.482], [2.818, 0.101, 22.008], [1.069, 6.464, 21.718], [9.819, 0.101, 22.006], [6.319, 1.54, 23.532], [6.318, 3.982, 23.484], [8.633, 1.548, 14.918], [7.562, 7.3, 17.053], [8.069, 2.685, 23.108], [4.569, 1.214, 21.719], [3.137, 9.628, 13.931], [4.568, 6.462, 21.721], [8.066, 3.937, 21.524], [2.816, 3.98, 23.485], [8.041, 3.696, 19.43], [9.819, 5.35, 22.009], [6.0, 1.16, 17.96], [4.86, 4.839, 13.424], [7.315, 3.984, 14.297], [2.013, 9.02, 15.668], [4.553, 9.074, 19.427], [9.818, 3.979, 23.481], [2.728, 7.769, 19.477], [4.407, 0.592, 14.466], [6.319, 9.231, 23.481], [1.015, 8.824, 19.464], [0.896, 3.978, 19.448], [4.569, 2.685, 23.109], [3.067, 3.77, 11.792], [5.58, 5.168, 15.865], [1.326, 10.544, 12.757], [0.306, 1.747, 15.265], [6.179, 2.942, 16.735], [2.953, 0.452, 15.977], [6.555, 5.218, 19.736], [4.418, 5.363, 11.458], [1.477, 9.598, 17.613], [7.683, -0.158, 14.699], [1.014, 5.496, 15.86], [4.504, 4.699, 17.901], [8.065, 3.293, 15.992], [3.136, 6.322, 18.171], [10.125, 7.746, 18.66], [9.669, 0.922, 18.284], [4.499, 2.582, 15.066], [3.044, 4.233, 15.889], [5.255, 0.151, 10.583], [2.826, 7.236, 16.407], [1.393, 5.222, 17.929], [2.463, 2.508, 19.412], [8.014, 4.611, 17.609]]}, "run_times": ["melt and quench of 2 cells with the learned potential PET-MAD, 64 runs (167 atoms): 2,305 to 6,877 s each on 4 vCPUs (AMD EPYC, Intel Xeon).", "r²SCAN relaxation, 128 runs (167 atoms): 154 to 1,148 s each on 16 vCPUs (AMD EPYC, Intel Xeon).", "HSE06 single point, 4 runs (167 atoms): 559 to 958 s each on 16 vCPUs (AMD EPYC, Intel Xeon)."]}